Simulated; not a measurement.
{"material": "amorphous Ta₅₀Al₃₁Zr₁₉ oxide", "family": "amorphous high-κ oxides", "design": {"base": "Ta", "second": "Zr", "second_percent": 19, "third": "Al", "third_percent": 31, "fourth": null, "fourth_percent": 0, "nitrogen": 0}, "nominal_atomic_percent": {"Al": 10.02, "O": 67.69, "Ta": 16.16, "Zr": 6.14}, "method": "The learned potential PET-MAD-S 1.6 cooled 6 melts of about 99 atoms (starting temperature 3700 to 4400 K) at 82 to 97 K/ps, with its pressure corrected to DFT's, to 45% of their starting temperature, and then to 300 K in a few ps. r²SCAN+rVV10 then relaxed each glass's atoms and volume at 0 K. Springs kept the hot anions from pairing. So fast a quench leaves more disorder than a real glass has, and the composition may really crystallise or unmix. VASP then calculated the cells in r²SCAN+rVV10 at one k-point, without spin. A cell counts as relaxed if no force is over 0.15 eV/Å. A learned potential proposes how the ions follow a strain or a field, and directions in which it slides are pinned. That can leave one cell's modulus a fifth too high. The moduli are Voigt's averages, an upper bound. Neighbours are counted within 1.32 times the cation's usual distance to its three nearest anions, and their means are over the cations. The mean bond length averages each kind of bond's median. The formation energy is from the elements' crystals and molecules, whose runs had their own cutoff and k-meshes, with no correction. The electrons' responses are plain r²SCAN's. The spectrum is of independent electrons on a finer mesh, with the empty bands raised by HSE06's shift. Tauc's line is fitted where α is 30,000 to 200,000 per cm, and no gap is given where it ends well below the cells' lowest transitions. The index is at 633 nm, from ε∞ in a finite field, with that spectrum's dispersion.", "check_against_measurements": {"summary": "Against measurements on dense films and bulk glasses of oxides and oxynitrides, this method's mean error, and its root-mean-square error in a change, were: density 1% low and 5% (45 cases); Young's modulus 18% low and 21% (29 cases); index 1% high and 3% (34 cases); dielectric constant κ 3% low and 37% (76 cases); Tauc gap 13% low and 23% (31 cases, and 1 with no value). Over amorphous materials of all sorts, they were 1% high and 2% for 50 bond lengths, and 1% high and 13% for 53 coordination numbers. No formation energy or thermal conductivity was compared.", "properties": {"density": {"bar": "met", "least_change_taken_as_resolved": "12%"}, "Young's modulus": {"bar": "missed, with an error in a change of 21% (23% among films), against a bar of 11% and 64% for predicting no change", "least_change_taken_as_resolved": "26%"}, "refractive index": {"bar": "missed, with an error in a change of 4.1% among films, against a bar of 3.5% and 19% for predicting no change", "least_change_taken_as_resolved": "7%"}, "dielectric constant κ": {"bar": "missed, with an error in a change of 37% (45% among films), against a bar of 15% and 90% for predicting no change", "least_change_taken_as_resolved": "57%"}, "Tauc gap": {"bar": "missed, with an error in a change of 23%, against a bar of 9% and 39% for predicting no change", "least_change_taken_as_resolved": "26%"}, "mean bond length": {"bar": "missed, with an error in a change of 2.7% among films, against a bar of 2% and 22% for predicting no change", "least_change_taken_as_resolved": "4%"}, "mean coordination number": {"bar": "missed, with an error in a change of 13% (15% among films), against a bar of 10% and 69% for predicting no change", "least_change_taken_as_resolved": "17%"}}}, "density_g_per_cm3": {"mean": 6.366, "standard_error": 0.065, "cells": 6}, "youngs_modulus_gpa": {"mean": 109.64, "standard_error": 6.288, "cells": 5}, "refractive_index": {"mean": 2.024, "standard_error": 0.015, "cells": 4}, "static_dielectric_constant": {"mean": 18.346, "standard_error": 1.561, "cells": 4}, "tauc_gap_ev": {"mean": 4.817, "standard_error": 0.041, "cells": 4}, "mean_coordination": {"mean": 5.536, "standard_error": 0.072, "cells": 6}, "mean_bond_length_angstrom": {"mean": 1.964, "standard_error": 0.005, "cells": 6}, "formation_energy_ev_per_atom": {"mean": -3.18, "standard_error": 0.003, "cells": 6}, "reuss_lower_bound_on_youngs_modulus_gpa": 89.271, "neighbours": {"Al": {"O": {"number": 4.667, "median_distance_angstrom": 1.81}}, "O": {"Al": {"number": 0.697, "median_distance_angstrom": 1.81}, "Ta": {"number": 1.393, "median_distance_angstrom": 1.976}, "Zr": {"number": 0.555, "median_distance_angstrom": 2.127}}, "Ta": {"O": {"number": 5.833, "median_distance_angstrom": 1.976}}, "Zr": {"O": {"number": 6.194, "median_distance_angstrom": 2.127}}}, "spectrum": {"note": "Near and below the gap it includes the defect states that so fast a quench leaves.", "photon_energy_ev": [3.8, 4.3, 4.8, 5.3, 5.8, 6.3, 6.8, 7.3, 7.8], "epsilon_2": [0.0, 0.0, 0.026, 0.442, 1.618, 3.335, 4.482, 4.817, 4.594]}, "notes_on_the_results": {"remarks": ["Cell 3 gave no elastic constants. They came out unstable, which this method's noise can cause.", "HSE06's highest filled and lowest empty levels at Γ, which may be a defect's, lie 4.95, 4.76, 4.88, 4.96 eV apart in the cells. It puts the six levels on each side of the gap 1.10 eV further apart, on average, than r²SCAN does.", "Tauc's line is fitted to the cells' mean r²SCAN spectrum of independent electrons, raised by that much, where α is 30,000 to 200,000 cm⁻¹. α first reaches 10,000 cm⁻¹ at 5.05 eV and 100,000 cm⁻¹ at 5.55 eV.", "The cells' own indices are 1.989, 2.015, 2.063, 2.030, and those cells' mean density is 6.344 g/cm³."]}, "run_times": ["melt and quench on the learned potential PET-MAD-S 1.6, 4 runs (99 atoms): 3,850 to 4,087 s each on 4 vCPUs (Intel Xeon).", "r²SCAN+rVV10 relaxation in VASP, 6 runs (99 atoms): 561 to 1,331 s each on 16 vCPUs (AMD EPYC).", "r²SCAN response to a field in VASP, 4 runs (99 atoms): 965 to 2,912 s each on 16 vCPUs (AMD EPYC, Intel Xeon).", "r²SCAN+rVV10 force constants in VASP, 4 runs (99 atoms): 609 to 785 s each on 16 vCPUs (AMD EPYC).", "r²SCAN+rVV10 elastic constants in VASP, 5 runs (99 atoms): 813 to 1,848 s each on 16 vCPUs (AMD EPYC, Intel Xeon).", "HSE06 levels in VASP, 4 runs (99 atoms): 145 to 275 s each on 16 vCPUs (AMD EPYC, Intel Xeon).", "r²SCAN optical spectrum in VASP, 4 runs (99 atoms): 613 to 1,094 s each on 16 vCPUs (AMD EPYC, Intel Xeon).", "melt and quench on the learned potential PET-MAD-S 1.6 (with VASP's single points, to correct its pressure), 2 runs (99 atoms): 8,200 to 8,402 s each on 4 vCPUs (AMD EPYC).", "r²SCAN+rVV10 elastic constants in VASP, with no result: 1,126 s on 16 vCPUs (AMD EPYC)."]}